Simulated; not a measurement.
{"film": "hydrogenated amorphous silicon carbonitride (SiCN:H) with 21% H", "gas": "Ne", "method": "Plane-wave PAW DFT in VASP 6.6.1, at Γ, in fixed periodic cells with one neutral molecule or atom of the gas. The learned potential PET-MAD-S 1.6, with D3, proposed the sites and paths, and chose the optimiser's steps. Any structure here was then relaxed on r²SCAN+rVV10's own forces, with a cutoff of 400 eV and VASP's standard PAW datasets for most non-metals. Those settings also gave the vibrations, and leave multiple bonds such as N₂'s about 1% too long. Energies are single points at those structures, with more accurate datasets and a cutoff of 600 eV, in r²SCAN+rVV10, rev-vdW-DF2, PBE0-D3(BJ) and r²SCAN. The last lacks long-range dispersion, and any of them may prefer another site or path than the first's. Spin is assumed to be absent. Energies have no zero-point or thermal term, unless they say so.", "cells": "The film is modelled by 5 periodic cells, with no surface, which were chosen from 12 for a low energy and a wide gap. Each was built from chosen groups, with no dangling bond, by Wooten, Winer and Weaire's bond switching on our own rough springs, at a chosen 2.35 g/cm³, so its chemistry is assumed, and a deposited film has more defects. The learned potential PET-MAD-S 1.6 then relaxed each, with or without a brief anneal, and kept whichever of 60 or more local disturbances lowered it, and r²SCAN+rVV10 relaxed it to zero stress. Relaxing them broke a few bonds in four of the five, so their gaps may be those of defects. This case tried 5 of them, with their atoms relaxed again in VASP.", "check_against_measurements": "This case has no verdict of its own. r²SCAN+rVV10's medians, with zero-point energy, were compared with measurements by marks that were set beforehand. Plain, melt-quenched amorphous SiO₂ passes, against silica glass. For He, Ne, H₂, O₂, Ar and N₂ the barriers to diffusion are off by 0.11 eV (14%) on average, and the permeabilities, at 200 to 1,000 °C, by a factor of 5. With Kr too, the permeabilities' activation energies are off by 0.16 eV (19%). Ar's barriers are too high, and O₂'s and N₂'s too low. SiO₂ of ordinary density that was built by bond switching is too open: its permeabilities are about 30 times too high, and their activation energies just miss their mark of 25%. A looser set of four barriers to diffusion, whose real films may differ from these cells, is off by 44%, and misses its mark of 35%. He's in amorphous ZrSiO₄ is within 1%, and water's is too low by under 10% in SiO₂ and by about a quarter in porous SiCOH, but H₂'s in hydrogenated carbon is six times too high. Against membranes that probably have pores or defects, with no mark, the activation energies of He and H₂ in SiC:H are six to eight times too high, and in the most methylated SiCOH, He's is about 20% too high and CO₂'s a third of the measured one. So a deposited film may pass a gas far more easily than these cells do.", "known_errors": "These are of the barrier to permeation in r²SCAN+rVV10, with percentages of the values' mean size. A case's cells scatter by 0.42 eV (37%) on average, as a standard deviation, so a median of five is itself rough. In cells of 22 films, nearly all of light elements, eight k-points or single points in a second code (our DFT code) each moved it by under 0.01 eV (under 1%) on average. Relaxing at the final settings moved it by 0.02 eV (1%), mostly through one cell that fell by a fifth. In the learned potential, eight copies of the cell with one molecule lowered it by 0.04 eV (3%) on average, and by up to 0.12 eV, in the 20 that converged. A harder search from another seed gave the same value, to 0.03 eV, in 24 of 28 cells, a lower one in two, a higher one in one, and no path in one. ", "film_alone": {"atoms_in_a_cell": {"Si": 46, "N": 32, "C": 26, "H": 28}, "density_g_per_cm3": 2.45, "median_gap_at_Γ_eV": {"r²SCAN+rVV10": 1.91, "rev-vdW-DF2": 1.65, "PBE0-D3(BJ)": 3.42, "r²SCAN": 1.92}}, "definitions": "A cell's path is the lowest that was found on which the gas can go on without end, in any one direction, through the periodic film. A window is a narrow place between two voids, and a top is a maximum of the energy along a path. The barrier to permeation is the highest top's energy minus the free gas's, and is negative where the whole path lies below that. The barrier to diffusion is that top's energy minus the cell's lowest site's, for a gas that has come to equilibrium among the sites. The gas has to stay whole, with no new covalent bond, though it may bind to a metal's ion, and H₂O, NH₃, HF and H₂ to any cation. Nothing here includes pinholes, cracks, grain boundaries, pores wider than a cell or transport after a reaction, any of which can carry far more in a real film. The potential searched the windows, dropping any hop in which the gas reacts, and it alone shows that a path joins up. DFT converged those of its tops that could be the highest, and their rivals, and then relaxed to both sides of the highest. A ring is a loop of the film's bonds at that top. The gas is followed in straight lines from the top to the minima on both sides, and may cross the smallest ring well before or after the top, which counts only if that ring is still whole. A larger ring is also named if one was found around the gas at the top. A top's lowest vibration is taken for the one along the path, and is left out. The gas's vibrations are harmonic, with the film held. One whose force constant is negative or under 0.05 eV/Å² is listed as soft, and is raised to that wherever it's used. The film's strain energy is that of its atoms as they stand, with the gas taken away, minus the relaxed film's. Two of the film's atoms count as bonded up to 0.33 Å beyond their covalent radii's sum, but not a metal to a metal, Si or Ge, nor two cations that only share an edge. A bond is listed as broken or made only if their distance also changes by more than 0.5 Å.", "cells_with_a_value": 5, "median_barrier_to_permeation_eV": {"r²SCAN+rVV10": 1.0, "rev-vdW-DF2": 1.22, "PBE0-D3(BJ)": 1.03, "r²SCAN": 1.09}, "methods_with_dispersion_agree_on_that": {"on_the_sign": true, "spread_eV": 0.22, "as_a_percent_of_r²SCAN+rVV10's": 22}, "median_barrier_to_diffusion_eV": {"r²SCAN+rVV10": 1.13, "rev-vdW-DF2": 1.24, "PBE0-D3(BJ)": 1.05, "r²SCAN": 1.1}, "r²SCAN+rVV10's_medians_with_the_gas's_zero-point_energy_eV": {"permeation": 1.03, "diffusion": 1.14}, "rough_permeability": {"about": "By transition-state theory at each cell's highest top alone: (kT/h) × (q_top/q_gas) × exp(−E/kT) × L²/(3V) ÷ RT. E is the barrier to permeation with no zero-point energy, L the path's repeat and V the cell's volume. q_top is the partition function of the gas's vibrations there, less the lowest, and q_gas the free ideal gas's in a unit volume, both from the bottoms of their wells. Every method takes r²SCAN+rVV10's vibrations. For a dilute gas, the flux through a film is this times the difference in pressure, divided by the thickness. It leaves out other paths and tops, tunnelling, the film's own motion and any change in the film on heating. It's therefore uncertain by a power of ten at best, and by many where the barrier is high, the film is cold or the cells differ.", "median_log10_of_mol_per_m_s_Pa": {"25 °C": {"r²SCAN+rVV10": -31.1, "rev-vdW-DF2": -34.8, "PBE0-D3(BJ)": -31.7, "r²SCAN": -32.8}, "200 °C": {"r²SCAN+rVV10": -24.8, "rev-vdW-DF2": -27.1, "PBE0-D3(BJ)": -25.1, "r²SCAN": -25.8}, "400 °C": {"r²SCAN+rVV10": -21.5, "rev-vdW-DF2": -23.2, "PBE0-D3(BJ)": -21.8, "r²SCAN": -22.3}}, "r²SCAN+rVV10's_in_each_cell": {"25 °C": [-31.1, -47.2, -26.2, -43.6, -17.9], "200 °C": [-24.8, -35.0, -21.6, -32.7, -16.3], "400 °C": [-21.5, -28.8, -19.3, -27.1, -15.5]}}, "by_cell": {"cell 1": {"search": "The potential tried 71 windows and relaxed 8 hops among 21 sites, in 7,366 force calls. The path repeats after 11.3 Å. DFT was run at 1 of its 3 tops, and at 0 of rival paths.", "highest_top": {"energy_above_the_free_gas_eV": {"r²SCAN+rVV10": 1.0, "rev-vdW-DF2": 1.22, "PBE0-D3(BJ)": 1.03, "r²SCAN": 1.09}, "r²SCAN+rVV10": {"it_is": "a converged saddle", "zero-point_energy_above_the_free_gas's_eV": 0.03, "gas's_wavenumbers_per_cm": [190, 330], "nearest_contacts_Å": "Ne···H 1.82, Ne···H 1.99, Ne···H 2.17, Ne···H 2.26, Ne···H 2.27, Ne···H 2.31", "gas's_Bader_charge": -0.05, "from_its_centre_to_the_untouched_film's_nearest_atom_Å": 1.45, "film's_largest_move_Å": "H 0.84", "film's_strain_energy_eV": 0.39, "film's_bonds_changed": "none", "film's_atoms_within_4_Å_of_that_centre": "H 0.03 0.60 1.72; H -0.81 -0.05 -1.81; H -0.92 -1.50 -1.26; H -1.84 0.73 1.08; H 2.26 -0.15 0.19; H -0.76 1.66 -1.42; C -0.85 0.94 -2.25; C 2.31 -1.22 -0.07; H -0.99 -1.92 1.49; C -0.10 -2.16 -1.55; Si 1.61 -1.54 -1.85; C -0.30 -2.78 1.42; Si 1.60 -2.46 1.21; Si 0.13 1.58 2.77; N -2.69 1.20 1.38; H 2.17 2.02 -1.51; Si -0.15 -3.46 -0.26; Si 0.76 1.11 -3.21; N 1.83 -0.30 -3.03; H 3.40 -1.44 -0.06; H 3.22 1.57 1.32; N -0.01 3.24 2.28; C 1.92 2.40 -2.52"}}, "barrier_to_diffusion_eV": {"r²SCAN+rVV10": 1.13, "rev-vdW-DF2": 1.24, "PBE0-D3(BJ)": 1.05, "r²SCAN": 1.1}, "the_step_across_that_top_in_r²SCAN+rVV10": {"gas's_move_Å": 5.7, "film's_largest_move_Å": 0.2, "smallest_ring_found_that_the_gas_passes_through": "Si₉C₄N₅", "top_above_the_minima_on_its_two_sides,_at_the_relaxations'_settings_eV": [0.85, 1.13]}}, "cell 2": {"search": "The potential tried 71 windows and relaxed 11 hops among 20 sites, in 7,785 force calls. The path repeats after 11.2 Å. DFT was run at 1 of its 8 tops, and at 0 of rival paths.", "highest_top": {"energy_above_the_free_gas_eV": {"r²SCAN+rVV10": 1.93, "rev-vdW-DF2": 2.05, "PBE0-D3(BJ)": 2.05, "r²SCAN": 2.06}, "r²SCAN+rVV10": {"it_is": "a converged saddle", "zero-point_energy_above_the_free_gas's_eV": 0.04, "gas's_wavenumbers_per_cm": [260, 440], "nearest_contacts_Å": "Ne···H 1.87, Ne···H 2.03, Ne···N 2.28, Ne···C 2.34, Ne···N 2.38, Ne···H 2.45", "gas's_Bader_charge": -0.07, "from_its_centre_to_the_untouched_film's_nearest_atom_Å": 1.47, "film's_largest_move_Å": "H 0.42", "film's_strain_energy_eV": 0.66, "film's_bonds_changed": "none", "film's_atoms_within_4_Å_of_that_centre": "H -0.72 0.30 1.70; H 1.08 -0.39 1.68; N 0.41 -0.04 -2.24; C -1.23 -0.65 1.88; N 1.88 1.42 -0.35; H -0.45 -1.43 1.93; Si -2.29 -1.09 0.38; Si -0.66 -1.41 -2.20; Si 2.03 0.36 -1.75; N -2.11 -1.02 -1.41; C 2.16 -0.38 1.88; H -1.26 2.52 -0.67; Si -0.56 1.39 -2.57; Si 2.33 1.42 1.34; C -1.87 2.09 -1.48; C 0.11 -2.88 -1.54; H -1.41 2.56 1.51; Si 2.86 -1.65 0.65; Si 1.39 2.97 -0.94; C 3.02 -1.17 -1.30; N -3.49 0.12 0.39; C 1.25 2.36 2.55; N 0.26 3.70 0.08; Si -3.41 1.39 -0.80; C 0.54 2.87 -2.52; H 0.54 3.68 1.05; Si -0.60 2.70 2.74; H 0.71 -3.04 -2.45; C -2.73 -2.82 0.60; N 2.14 -3.26 0.88"}}, "barrier_to_diffusion_eV": {"r²SCAN+rVV10": 2.04, "rev-vdW-DF2": 2.1, "PBE0-D3(BJ)": 2.09, "r²SCAN": 2.07}, "the_step_across_that_top_in_r²SCAN+rVV10": {"gas's_move_Å": 2.8, "film's_largest_move_Å": 0.6, "smallest_ring_found_that_the_gas_passes_through": "Si₆C₃N₃", "top_above_the_minima_on_its_two_sides,_at_the_relaxations'_settings_eV": [0.67, 0.81]}}, "cell 3": {"search": "The potential tried 71 windows and relaxed 11 hops among 21 sites, in 6,831 force calls. The path repeats after 10.7 Å. DFT was run at 2 of its 4 tops, and at 0 of rival paths.", "highest_top": {"energy_above_the_free_gas_eV": {"r²SCAN+rVV10": 0.71, "rev-vdW-DF2": 0.89, "PBE0-D3(BJ)": 0.77, "r²SCAN": 0.82}, "r²SCAN+rVV10": {"it_is": "the highest of a few structures that were relaxed across the path, as no saddle converged near the proposed one", "zero-point_energy_above_the_free_gas's_eV": 0.03, "gas's_wavenumbers_per_cm": [140, 300], "nearest_contacts_Å": "Ne···H 1.97, Ne···H 2.08, Ne···H 2.11, Ne···N 2.47, Ne···H 2.59, Ne···H 2.64", "gas's_Bader_charge": -0.05, "from_its_centre_to_the_untouched_film's_nearest_atom_Å": 1.64, "film's_largest_move_Å": "H 0.33", "film's_strain_energy_eV": 0.23, "film's_bonds_changed": "none", "film's_atoms_within_4_Å_of_that_centre": "H 1.20 -1.13 1.09; H 0.63 1.25 -1.54; H -1.60 -0.29 -1.35; N -1.43 2.02 0.09; H -1.49 1.91 -0.92; H 1.02 -2.10 -1.24; N -1.43 -0.85 -2.18; Si 0.66 -2.48 1.14; C 0.89 0.90 -2.53; H 1.71 0.18 -2.45; Si -0.07 2.91 0.77; C 0.40 -2.95 -0.90; N -0.97 -2.46 1.83; C 0.29 2.27 2.50; H 1.25 1.75 2.65; Si -1.30 -2.56 -1.87; Si -0.56 0.04 -3.40; Si -0.98 1.02 3.15; H 3.29 -1.05 0.22; Si -2.98 2.02 0.92; H 1.66 3.11 -1.18; N -0.29 -0.46 3.78; C -2.78 1.04 2.45; H -3.19 0.05 2.29; C 1.01 3.79 -0.61"}}, "barrier_to_diffusion_eV": {"r²SCAN+rVV10": 0.88, "rev-vdW-DF2": 1.02, "PBE0-D3(BJ)": 0.87, "r²SCAN": 0.88}, "the_step_across_that_top_in_r²SCAN+rVV10": {"gas's_move_Å": 6.0, "film's_largest_move_Å": 0.2, "smallest_ring_found_that_the_gas_passes_through": "Si₈C₄N₄", "top_above_the_minima_on_its_two_sides,_at_the_relaxations'_settings_eV": [0.3, 0.88]}}, "cell 4": {"search": "The potential tried 72 windows and relaxed 28 hops among 29 sites, in 12,907 force calls. The path repeats after 11.1 Å. DFT was run at 3 of its 10 tops, and at 1 of rival paths.", "highest_top": {"energy_above_the_free_gas_eV": {"r²SCAN+rVV10": 1.73, "rev-vdW-DF2": 2.04, "PBE0-D3(BJ)": 1.71, "r²SCAN": 1.8}, "r²SCAN+rVV10": {"it_is": "a converged saddle", "zero-point_energy_above_the_free_gas's_eV": 0.04, "gas's_wavenumbers_per_cm": [210, 370], "nearest_contacts_Å": "Ne···H 2.15, Ne···Si 2.31, Ne···H 2.32, Ne···C 2.35, Ne···H 2.39, Ne···N 2.43", "gas's_Bader_charge": -0.07, "from_its_centre_to_the_untouched_film's_nearest_atom_Å": 0.69, "film's_largest_move_Å": "Si 1.70", "film's_strain_energy_eV": 0.83, "part_of_that_which_stays_once_the_film_is_relaxed_without_the_gas_eV": 0.35, "film's_bonds_changed": {"broken": {"Si–C": 1, "Si–H": 1}, "made": {"Si–H": 1, "Si–Si": 1, "Si–C": 1}}, "film's_atoms_within_4_Å_of_that_centre": "H -1.62 -0.99 -1.01; Si 0.15 0.97 2.09; H 2.29 0.16 -0.36; C 0.46 -0.47 -2.26; H 1.24 -0.04 2.04; N -1.42 0.11 1.97; Si -1.92 -1.47 1.41; C -2.28 -1.60 -0.38; C 0.54 2.56 1.08; Si 2.22 -0.39 -1.75; Si 0.80 1.14 -2.90; Si 1.45 3.12 -0.59; N 0.61 2.73 -2.11; Si -0.26 -1.77 -3.14; H 1.32 2.94 1.78; H 2.90 -1.60 1.64; H 0.16 1.50 3.49; N -1.30 -3.06 1.84; H 1.78 -3.25 0.98; N -3.57 1.02 -0.94; Si -1.72 -3.34 -0.94; H 3.55 1.73 -0.20; N -0.72 -3.17 -2.28; Si -2.61 1.12 2.78; N 2.49 0.87 -3.00"}}, "barrier_to_diffusion_eV": {"r²SCAN+rVV10": 1.87, "rev-vdW-DF2": 2.16, "PBE0-D3(BJ)": 1.81, "r²SCAN": 1.85}, "the_step_across_that_top_in_r²SCAN+rVV10": {"gas's_move_Å": 4.2, "film's_largest_move_Å": 0.4, "smallest_ring_found_that_the_gas_passes_through": "Si₆C₃N₃", "top_above_the_minima_on_its_two_sides,_at_the_relaxations'_settings_eV": [1.11, 1.1]}}, "cell 5": {"search": "The potential tried 73 windows and relaxed 20 hops among 29 sites, in 9,409 force calls. The path repeats after 11.3 Å. DFT was run at 1 of its 4 tops, and at 2 of rival paths.", "highest_top": {"energy_above_the_free_gas_eV": {"r²SCAN+rVV10": 0.24, "rev-vdW-DF2": 0.35, "PBE0-D3(BJ)": 0.28, "r²SCAN": 0.33}, "r²SCAN+rVV10": {"it_is": "a converged saddle", "zero-point_energy_above_the_free_gas's_eV": 0.02, "gas's_wavenumbers_per_cm": [120, 230], "nearest_contacts_Å": "Ne···H 1.97, Ne···H 2.28, Ne···H 2.54, Ne···N 2.57, Ne···C 2.82, Ne···Si 3.04", "gas's_Bader_charge": -0.04, "from_its_centre_to_the_untouched_film's_nearest_atom_Å": 1.83, "film's_largest_move_Å": "N 0.15", "film's_strain_energy_eV": 0.07, "film's_bonds_changed": "none", "film's_atoms_within_4_Å_of_that_centre": "H -0.29 -1.17 1.56; H 1.71 1.40 0.57; H -1.69 -0.25 -1.87; N -0.98 0.28 -2.36; C 0.38 -1.76 2.17; Si -0.80 1.97 -2.18; H 0.90 -1.03 2.83; C -0.14 3.08 -0.78; Si 1.57 2.83 0.22; H -1.86 -2.55 1.11; H 2.85 -1.64 0.75; Si 1.78 -2.60 1.25; H 1.16 -0.34 -3.35; N 1.23 -3.45 -0.21; H -0.49 1.60 3.38; Si -0.26 -0.33 -3.78; H -2.17 1.53 2.83; H -3.78 0.42 -0.83; C -1.77 -3.49 0.55"}}, "barrier_to_diffusion_eV": {"r²SCAN+rVV10": 0.39, "rev-vdW-DF2": 0.45, "PBE0-D3(BJ)": 0.36, "r²SCAN": 0.38}, "the_step_across_that_top_in_r²SCAN+rVV10": {"gas's_move_Å": 5.0, "film's_largest_move_Å": 0.1, "smallest_ring_found_that_the_gas_passes_through": "Si₁₀C₇N₃", "top_above_the_minima_on_its_two_sides,_at_the_relaxations'_settings_eV": [0.34, 0.33]}}}, "notes_on_the_results": {"doubts": ["At cell 4's lowest site, the film has settled 0.03 eV below its first form, even with the gas taken out, so that energy counts from the settled film."]}, "run_times": ["r²SCAN+rVV10 relaxation and vibrations of the free gas, in VASP (1 atoms): 50 s on 16 vCPUs (AMD EPYC).", "single points in r²SCAN+rVV10, then rev-vdW-DF2, then r²SCAN, then PBE0-D3(BJ), in VASP, 17 runs (1 to 133 atoms): 209 to 1,726 s each on 16 vCPUs (AMD EPYC, Intel Xeon).", "r²SCAN+rVV10 relaxation of the film alone, in VASP, 10 runs (132 atoms): 160 to 448 s each on 16 vCPUs (AMD EPYC).", "the search for sites and paths with the learned potential PET-MAD-S 1.6, 5 runs (133 atoms): 1,338 to 3,856 s each on 16 vCPUs (AMD EPYC, Intel Xeon).", "r²SCAN+rVV10 relaxation of the gas at a site, in VASP, 19 runs (133 atoms): 126 to 544 s each on 16 vCPUs (AMD EPYC, Intel Xeon).", "r²SCAN+rVV10 search for the saddle at a top, in VASP, 11 runs (133 atoms): 424 to 941 s each on 16 vCPUs (AMD EPYC, Intel Xeon).", "r²SCAN+rVV10 relaxations from both sides of the highest top, in VASP, 5 runs (133 atoms): 857 to 1,712 s each on 16 vCPUs (AMD EPYC, Intel Xeon).", "single points in r²SCAN+rVV10, in VASP, 10 runs (132 atoms): 182 to 428 s each on 16 vCPUs (AMD EPYC, Intel Xeon).", "r²SCAN+rVV10 vibrations of the gas in the held film, in VASP, 10 runs (133 atoms): 433 to 637 s each on 16 vCPUs (AMD EPYC, Intel Xeon)."]}